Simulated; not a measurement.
{"formula": "Na4Zr2Si3O12", "space_group": "R-3c", "property": "band gap under pressure", "method": {"name": "r²SCAN, from cells of slightly less and more volume with the shape and atoms relaxed, at 0 K", "program": "dft", "known_error": "In our tests of r²SCAN on nine mostly stiff crystals without moments, the gap's dE/d ln V was on average 1.0 eV from the measured one and its dE/dP 7 meV per GPa, though a soft crystal's error per GPa can be many times that."}, "notes": ["The remaining notes are on the crystal's structure and ground state.", "A measured crystal that otherwise matches it is reported with a distortion to a lower symmetry, which the calculated one lacks.", "The gap in r²SCAN is typically 20 to 30% too narrow, by our tests."], "caution": "Some of these results are doubtful; see the notes after them.", "values": {"gap_slope_with_pressure_meV_per_GPa": null, "gap_slope_with_log_volume_eV": null, "least_direct_gap_slope_with_log_volume_eV": null, "hydrostatic_bulk_modulus_GPa": 96.3}, "structure": {"cell": {"a": 9.224, "c": 21.989}, "sites": [["Na", "6b", 0, 0, 0], ["Na", "18e", 0.3675, 0, 0.25], ["Zr", "12c", 0, 0, 0.146], ["Si", "18e", 0.7022, 0, 0.25], ["O", "36f", 0.012, 0.2003, 0.6902], ["O", "36f", 0.0176, 0.1844, 0.417]], "relaxed_in": "r²SCAN", "starting_structure": "a calculated one from the Materials Project"}, "ground_state": {"method": "r²SCAN", "program": "dft", "energy_above_hull_meV_per_atom": 2, "band_gap_eV": 5.07, "magnetic_order": "none"}, "notes_on_the_results": {"notes": ["With 2% less and more volume (steps of 0.02 in ln V), and the shape and atoms relaxed, the pressure changes by +2.01 and −1.85 GPa, which is a bulk modulus of 96.3 GPa. Each 1% of volume changes a by 0.19% and c by 0.62%.", "The r²SCAN gap changes by +63 meV when squeezed and by −75 meV when stretched. Those make no single slope. The squeezed side alone gives a dE/d ln V of −3.17 eV and the stretched side −3.75, and neither counts as a result.", "The least direct gap changes by +63 meV when squeezed and by −75 meV when stretched. Those make no single slope. The squeezed side alone gives a dE/d ln V of −3.17 eV and the stretched side −3.75, and neither counts as a result."]}, "run_times": {"this_property": ["r²SCAN relaxation in a fixed cell, 5 runs (42 atoms, 4×4×4 k-mesh): from 11 s to 46 s (both of those: 2 steps) on 16 vCPUs, summing to 2.6 min.", "r²SCAN single point with band energies, 3 runs (42 atoms, bands at 24 k-points): from 13 s (3×3×3 k-mesh) to 19 s (16 k-points) on 16 vCPUs (Intel Xeon), summing to 51 s.", "Together these used 55 vCPU-minutes."]}}